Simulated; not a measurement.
{"material": "amorphous Al₃₇Si₃₄La₂₉ oxide", "nominal_atomic_percent": {"Al": 13.86, "La": 10.86, "O": 62.55, "Si": 12.73}, "how_its_cells_were_made": "The learned potential PET-MAD-S 1.6 cooled 6 melts of about 102 atoms (starting temperature 3900 to 4200 K) at 85 to 93 K/ps, with its pressure corrected to DFT's, to 45% of their starting temperature, and then to 300 K in a few ps. VASP, in r²SCAN+rVV10 without spin, then relaxed each glass's atoms and volume at 0 K. Springs kept the hot anions from pairing. So fast a quench leaves more disorder than a real glass has, and the composition may really crystallise or unmix.", "cell": "Number 4 of 6. One cell's values scatter about the glass's.", "atoms_in_the_cell": {"Al": 13, "La": 11, "O": 62, "Si": 13}, "structure": {"method": "A learned potential's quench, last relaxed in r²SCAN+rVV10 by our DFT code.", "cubic_cell_side_angstrom": 11.029, "positions_angstrom": {"Al": [[2.34, 8.36, 0.12], [9.35, 0.12, 5.1], [2.74, 4.57, 8.78], [3.41, 10.84, 0.47], [1.17, 4.61, 5.92], [10.78, 3.78, 3.14], [4.32, 2.18, 9.88], [7.07, 9.42, 4.22], [2.1, 8.67, 3.17], [10.08, 8.95, 3.03], [0.94, 9.18, 8.23], [7.43, 9.56, 7.2], [9.41, 7.39, 0.32]], "La": [[2.82, 2.64, 2.08], [6.21, 8.31, 10.81], [8.05, 4.05, 7.76], [7.36, 0.87, 10.03], [4.24, 9.85, 8.38], [10.99, 10.62, 0.37], [9.99, 6.82, 5.48], [3.13, 7.15, 5.68], [4.16, 0.15, 4.68], [5.81, 4.61, 0.62], [0.79, 2.4, 9.17]], "O": [[7.83, 3.4, 10.78], [5.05, 7.58, 8.86], [2.42, 8.89, 7.35], [10.61, 8.22, 7.81], [10.78, 10.67, 2.76], [3.87, 9.2, 10.81], [9.79, 8.81, 1.27], [8.65, 1.32, 4.07], [4.36, 0.46, 10.07], [7.86, 5.27, 5.56], [9.23, 10.59, 9.45], [2.69, 4.43, 5.06], [7.01, 2.26, 6.64], [2.39, 6.71, 0.63], [2.07, 9.42, 1.54], [8.86, 9.59, 4.32], [4.2, 5.12, 9.89], [9.6, 1.87, 8.26], [9.17, 7.17, 3.25], [3.02, 2.8, 8.97], [3.67, 5.69, 7.62], [1.56, 4.58, 10.21], [6.97, 3.28, 3.99], [6.28, 10.78, 3.47], [5.22, 5.0, 4.86], [11.02, 0.55, 5.17], [9.05, 3.3, 2.26], [4.98, 6.85, 1.14], [7.84, 6.82, 1.01], [6.37, 9.53, 5.81], [3.02, 7.11, 3.1], [0.49, 8.3, 3.81], [6.64, 10.02, 8.69], [1.23, 9.01, 9.97], [3.79, 4.78, 2.0], [4.42, 0.39, 1.86], [2.19, 0.6, 3.56], [0.38, 10.95, 8.14], [0.4, 2.2, 3.01], [4.74, 0.69, 6.96], [1.3, 4.04, 7.58], [9.5, 5.89, 7.88], [8.72, 7.74, 9.79], [4.22, 2.55, 4.04], [10.82, 4.4, 4.77], [9.39, 1.4, 0.39], [6.93, 1.71, 1.95], [6.74, 8.17, 3.08], [8.19, 8.0, 7.19], [5.75, 2.38, 8.83], [1.99, 0.94, 0.29], [6.64, 10.45, 0.76], [10.69, 6.3, 0.18], [10.44, 3.71, 10.96], [7.0, 5.55, 3.02], [4.62, 2.75, 0.44], [6.4, 5.37, 8.59], [1.1, 6.36, 6.03], [0.76, 4.55, 1.9], [4.52, 3.22, 6.59], [8.88, 10.75, 6.82], [3.15, 9.2, 4.49]], "Si": [[6.04, 0.3, 1.97], [9.26, 7.44, 8.29], [4.15, 3.75, 5.11], [4.91, 5.97, 8.68], [0.6, 0.72, 3.68], [9.15, 2.97, 0.55], [9.8, 0.25, 8.12], [3.53, 6.36, 1.75], [0.5, 4.97, 0.33], [7.69, 6.97, 2.63], [6.8, 4.82, 4.47], [7.9, 2.32, 3.14], [5.53, 2.09, 7.2]]}}, "density": {"method": "The volume that VASP's r²SCAN+rVV10 gave after the learned potential's quench.", "known_error": "It was 4% from the measured density (root mean square) in 45 oxide glasses and dense films.", "g_per_cm3": 4.01}, "thermal_conductivity": {"method": "Calculated by the harmonic theory of Allen and Feldman, in r²SCAN+rVV10 without spin, by our plane-wave PAW DFT code. That relaxed the cell's atoms again at its volume, to 0.003 eV/Å, and found its force constants by perturbation theory, at 500 eV and Γ. They were interpolated to 4×4×4 wavevectors, with the long-ranged forces of the Born charges. A mode's diffusivity sums its couplings to the others by the heat flux, and we gave that sum's delta function a Gaussian's standard deviation of 1.3 meV, which is four spacings of the lower half of the modes. The modes have Bose–Einstein statistics, and the structure is frozen at every temperature. Anharmonicity, the long free paths of sound waves, any electrons' heat and a film's interfaces are left out.", "known_error": "It usually reads low, and it failed its check on films. For about 55 bulk oxide glasses at room temperature, it gave a median 0.8 of the measured value, and 0.65 to 1.1 for eight in ten. About a quarter of those were measured as diffusivities, which we multiplied by our own heat capacities. For 19 oxide and nitride films the median was 0.8 too, but that range was 0.5 to 1.6, and it predicted the changes between one laboratory's films no better than assuming none. In–Zn and In–Ga–Zn oxides read 0.45 to 0.75, and no oxide of Hf or Zr could be checked. Other temperatures are nearly unchecked, and the cold values can be much lower still, as Si₃N₄'s was at 100 K.", "cautions": ["Some of these results are doubtful; see the notes after them."], "at_300_k_w_per_m_k": 0.743, "along_x_y_and_z_at_300_k_w_per_m_k": [0.693, 0.773, 0.763], "by_temperature_w_per_m_k": {"100 K": 0.381, "150 K": 0.521, "200 K": 0.621, "250 K": 0.691, "300 K": 0.743, "400 K": 0.81, "500 K": 0.85, "600 K": 0.875}, "notes_on_the_results": {"cautions": ["In this cell, some interpolated modes away from Γ are imaginary, and are left out."]}}, "dielectric_response": {"method": "Perturbation theory in r²SCAN+rVV10 by our DFT code, on a shifted 2×2×2 mesh, with the ions' part from the harmonic modes at Γ. One soft mode can dominate that part in a cell.", "known_error": "These weren't themselves checked against measurements. In 356 oxide cells both constants were a median 2% above those of a method in VASP, whose static constant erred by about 25% against measured oxides. That one was 1.6 to 1.8 times too high for five of nine films with much La or Zr, and only 0.4 to 0.6 of the four highest measured constants, those of Nb₂O₅, SrTa₂O₆, LaLuO₃ and a bismuth borate.", "electronic_dielectric_constant": 3.03, "static_dielectric_constant": 11.7, "mean_born_charges_e": {"Al": 2.74, "La": 3.96, "O": -1.95, "Si": 3.21}}, "run_times": ["r²SCAN+rVV10 relaxation, perturbation theory with a field and Allen–Feldman sums in our DFT code (99 atoms): 348 s on 16 vCPUs (AMD EPYC)."]}